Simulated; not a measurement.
{"formula": "NaNbSeS", "space_group": "P6_3mc", "property": "Bader charges", "method": {"name": "r²SCAN, with Bader's analysis of the density", "program": "our DFT code", "known_error": "In our tests on over 100 crystals, our DFT code's and VASP's mean charges of an element differed by 0.01 e in the median, and by about 0.3 e at most, in perchlorates, where our DFT code's match a calculation with all the electrons."}, "notes": ["A Bader charge is not an oxidation state: in a salt it's usually smaller, and in an alloy it also counts how the atoms share the space.", "Our own script averages the atoms' charges, and gives any maximum of the density on a bond between two like atoms of a non-metal or metalloid to those atoms."], "values": {"mean_charges_e": {"Na": 0.84, "Nb": 1.45, "Se": -1.07, "S": -1.22}, "mean_basin_volumes_Å3": {"Na": 8.9, "Nb": 14.4, "Se": 27.8, "S": 25.4}}, "structure": {"cell": {"a": 3.488, "c": 14.518}, "sites": [["Na", "2a", 0, 0, 0], ["Nb", "2a", 0, 0, 0.2387], ["Se", "2b", "1/3", "2/3", 0.3537], ["S", "2b", "1/3", "2/3", 0.1336]], "relaxed_in": "r²SCAN", "starting_structure": "a calculated one from the Open Quantum Materials Database"}, "ground_state": {"method": "r²SCAN", "program": "our DFT code", "energy_above_hull_meV_per_atom": 7, "magnetic_order": "none"}, "notes_on_the_results": {"notes": ["The remaining notes are on the crystal's structure and ground state.", "At its size, the gap in r²SCAN is typically 20 to 40% too narrow, by our tests, and can be under half the real one."]}, "run_times": {"this_property": ["Our DFT code, r²SCAN single point with Bader charges (8 atoms, 363 k-points): 10 s on 4 vCPUs (AMD EPYC)."]}}